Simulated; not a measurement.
{"formula": "MoRh2Zn", "space_group": "P4/mmm", "property": "electric field gradients and quadrupole couplings", "method": {"name": "r²SCAN", "program": "dft", "known_error": "In our tests on 74 crystals, 83 quadrupole couplings of various elements lay typically 10% from the measured ones, and within 25% four times in five, though small ones can be far off."}, "notes": ["The gradients are for atoms at rest. Vzz is the tensor's principal value of largest size. A coupling is the size of eQVzz/h, for the isotope's tabulated quadrupole moment Q (Stone, IAEA, INDC(NDS)-0833, 2021)."], "caution": "Some of these results are doubtful; see the notes after them.", "structure": {"cell": {"a": 2.808, "c": 7.069}, "sites": [["Mo", "1a", 0, 0, 0], ["Rh", "2h", 0.5, 0.5, 0.2568], ["Zn", "1b", 0, 0, 0.5]], "relaxed_in": "r²SCAN", "starting_structure": "a calculated one from the Alexandria database"}, "values": {"sites": {"Mo": {"Vzz_1e21_V_per_m2": 1.43, "asymmetry": 0.0, "isotope": "95Mo", "quadrupole_coupling_size_MHz": 0.762, "highest_NQR_line_MHz": 0.229}, "Rh": {"Vzz_1e21_V_per_m2": 4.29, "asymmetry": 0.0}, "Zn": {"Vzz_1e21_V_per_m2": -0.29, "asymmetry": 0.0, "Vzz_axis": "along c", "isotope": "67Zn", "quadrupole_coupling_size_MHz": 0.852, "highest_NQR_line_MHz": 0.255}}}, "ground_state": {"method": "r²SCAN", "program": "dft", "energy_above_hull_meV_per_atom": 0, "magnetic_order": "none"}, "notes_on_the_results": {"notes": ["At Mo and Rh, a coarser mesh of k-points may change the gradient by up to a quarter, or by 0.04 × 10²¹ V/m² where it is small."]}, "run_times": {"this_property": ["r²SCAN single point with electric field gradients (4 atoms, 17,248 k-points): 18 s on 16 vCPUs (AMD EPYC).", "r²SCAN single point with electric field gradients (4 atoms, 7,056 k-points): 30 s on 4 vCPUs (AMD EPYC).", "Together these used 6.8 vCPU-minutes."]}}